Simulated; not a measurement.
{"formula": "BiHfTaO6", "space_group": "P-31c", "property": "infrared spectrum", "method": {"name": "r²SCAN, from the harmonic vibrations at Γ and the Born charges", "program": "dft", "known_error": "In our tests of r²SCAN on 200 measured infrared and Raman lines of 41 crystals, half of the frequencies were within 1.6% and nine in ten within 7%, soft ones worst, but no intensity was compared with a measurement."}, "notes": ["By symmetry, the optical modes are 3A1g + 8Eg, seen in Raman spectra alone; 5A2u + 9Eu, seen in infrared spectra alone; and 4A1u + 5A2g, seen in neither.", "Only a few kinds of bond are examined in naming a mode's motion, so it may also stretch others.", "The lines are at their harmonic, transverse frequencies. Stability away from Γ wasn't calculated. Intensities are areas, averaged over directions and for a mole of the formula as it's written. A relative one has the largest as 100, and is null where symmetry forbids the line. Brackets give the direction of the field that is absorbed. Only the main shares of the kinetic energy are given.", "The values leave out spin–orbit coupling.", "The remaining notes are on the crystal's structure and ground state.", "With spin–orbit coupling a gap in r²SCAN is usually too narrow, so it needn't be nearer the real one than the gap without."], "caution": "Some of these results are doubtful; see the notes after them.", "structure": {"cell": {"a": 5.396, "c": 9.802}, "sites": [["Bi", "2b", 0, 0, 0], ["Hf", "2c", "1/3", "2/3", 0.25], ["Ta", "2d", "2/3", "1/3", 0.25], ["O", "12i", 0.0123, 0.3704, 0.6392]], "relaxed_in": "r²SCAN", "starting_structure": "a calculated one from the Alexandria database"}, "values": {"infrared_active_lines": 14, "strongest_line_cm-1": 233, "its_intensity_km_per_mol": 2902, "total_intensity_km_per_mol": 13321, "highest_polar_longitudinal_frequency_cm-1": 676, "lines": [{"frequency_cm-1": 49, "symmetry": "A2u (∥ c)", "relative_intensity": 16, "raman_active": false, "kinetic_energy": "Hf 53%, Bi 23%"}, {"frequency_cm-1": 57, "symmetry": "Eu (⊥ c)", "relative_intensity": 19, "raman_active": false, "kinetic_energy": "Bi 88%"}, {"frequency_cm-1": 65, "symmetry": "A2g", "relative_intensity": null, "raman_active": false, "kinetic_energy": "Hf 60%, Ta 39%"}, {"frequency_cm-1": 76, "symmetry": "Eu (⊥ c)", "relative_intensity": 33, "raman_active": false, "kinetic_energy": "Bi 72%"}, {"frequency_cm-1": 81, "symmetry": "Eg", "relative_intensity": null, "raman_active": true, "kinetic_energy": "Hf 44%, Ta 40%, O 16%"}, {"frequency_cm-1": 94, "symmetry": "A2u (∥ c)", "relative_intensity": 14, "raman_active": false, "kinetic_energy": "Bi 42%, Ta 40%"}, {"frequency_cm-1": 103, "symmetry": "A2g", "relative_intensity": null, "raman_active": false, "kinetic_energy": "Ta 48%, Hf 32%, O 20%"}, {"frequency_cm-1": 140, "symmetry": "A1u", "relative_intensity": null, "raman_active": false, "kinetic_energy": "Bi 99%"}, {"frequency_cm-1": 167, "symmetry": "A2u (∥ c)", "relative_intensity": 11, "raman_active": false, "kinetic_energy": "O 95%"}, {"frequency_cm-1": 172, "symmetry": "Eu (⊥ c)", "relative_intensity": 0, "raman_active": false, "kinetic_energy": "O 82%"}, {"frequency_cm-1": 205, "symmetry": "Eg", "relative_intensity": null, "raman_active": true, "kinetic_energy": "O 45%, Hf 29%, Ta 26%"}, {"frequency_cm-1": 233, "symmetry": "Eu (⊥ c)", "relative_intensity": 100, "raman_active": false, "kinetic_energy": "O 50%, Hf 47%"}, {"frequency_cm-1": 250, "symmetry": "Eu (⊥ c)", "relative_intensity": 76, "raman_active": false, "kinetic_energy": "Ta 52%, O 38%"}, {"frequency_cm-1": 258, "symmetry": "Eg", "relative_intensity": null, "raman_active": true, "kinetic_energy": "O 64%, Hf 26%"}, {"frequency_cm-1": 274, "symmetry": "A1u", "relative_intensity": null, "raman_active": false, "kinetic_energy": "O 100%"}, {"frequency_cm-1": 281, "symmetry": "Eg", "relative_intensity": null, "raman_active": true, "kinetic_energy": "O 80%, Ta 20%"}, {"frequency_cm-1": 296, "symmetry": "A2g", "relative_intensity": null, "raman_active": false, "kinetic_energy": "O 91%"}, {"frequency_cm-1": 347, "symmetry": "A1g", "relative_intensity": null, "raman_active": true, "kinetic_energy": "O 100%"}, {"frequency_cm-1": 359, "symmetry": "Eu (⊥ c)", "relative_intensity": 68, "raman_active": false, "kinetic_energy": "O 97%"}, {"frequency_cm-1": 368, "symmetry": "A2u (∥ c)", "relative_intensity": 88, "raman_active": false, "kinetic_energy": "O 66%, Ta 17%"}, {"frequency_cm-1": 432, "symmetry": "Eg", "relative_intensity": null, "raman_active": true, "kinetic_energy": "O 97%", "motion": "stretches Hf–O"}, {"frequency_cm-1": 447, "symmetry": "A2g", "relative_intensity": null, "raman_active": false, "kinetic_energy": "O 99%", "motion": "stretches Hf–O"}, {"frequency_cm-1": 448, "symmetry": "Eu (⊥ c)", "relative_intensity": 30, "raman_active": false, "kinetic_energy": "O 99%", "motion": "stretches Hf–O and Ta–O"}, {"frequency_cm-1": 461, "symmetry": "A2u (∥ c)", "relative_intensity": 1, "raman_active": false, "kinetic_energy": "O 99%", "motion": "stretches Hf–O and Ta–O"}, {"frequency_cm-1": 487, "symmetry": "Eg", "relative_intensity": null, "raman_active": true, "kinetic_energy": "O 100%", "motion": "stretches Hf–O"}, {"frequency_cm-1": 496, "symmetry": "Eu (⊥ c)", "relative_intensity": 2, "raman_active": false, "kinetic_energy": "O 99%", "motion": "stretches Ta–O and Hf–O"}, {"frequency_cm-1": 526, "symmetry": "Eu (⊥ c)", "relative_intensity": 0, "raman_active": false, "kinetic_energy": "O 100%", "motion": "stretches Ta–O and Hf–O"}, {"frequency_cm-1": 528, "symmetry": "Eg", "relative_intensity": null, "raman_active": true, "kinetic_energy": "O 100%", "motion": "stretches Ta–O"}, {"frequency_cm-1": 590, "symmetry": "Eg", "relative_intensity": null, "raman_active": true, "kinetic_energy": "O 99%", "motion": "stretches Ta–O and Hf–O"}, {"frequency_cm-1": 651, "symmetry": "A1u", "relative_intensity": null, "raman_active": false, "kinetic_energy": "O 99%", "motion": "stretches Hf–O"}, {"frequency_cm-1": 655, "symmetry": "A1g", "relative_intensity": null, "raman_active": true, "kinetic_energy": "O 100%", "motion": "stretches Hf–O"}, {"frequency_cm-1": 658, "symmetry": "A2g", "relative_intensity": null, "raman_active": false, "kinetic_energy": "O 89%", "motion": "stretches Ta–O"}, {"frequency_cm-1": 728, "symmetry": "A1u", "relative_intensity": null, "raman_active": false, "kinetic_energy": "O 100%", "motion": "stretches Ta–O"}, {"frequency_cm-1": 730, "symmetry": "A1g", "relative_intensity": null, "raman_active": true, "kinetic_energy": "O 100%", "motion": "stretches Ta–O"}]}, "ground_state": {"method": "r²SCAN", "program": "dft", "energy_above_hull_meV_per_atom": 70, "magnetic_order": "none"}, "notes_on_the_results": {"notes": ["The second strongest line, at 368 cm⁻¹, is 88% as strong as the strongest, so a small error could make them change places.", "The Born charges, as means over directions and each element's atoms, are 5.35 for Bi, 5.23 for Hf, 7.01 for Ta and −2.93 for O. A line's dipole needn't follow from the mean Born charges, since their principal values run from 3.79 to 5.95 for Hf and from −4.51 to −1.06 for O.", "The remaining notes are on the crystal's structure and ground state.", "Without spin–orbit coupling, a wide gap in r²SCAN of an oxide of Bi is typically within about 10% of the measured edge of absorption."]}, "run_times": {"this_property": ["r²SCAN DFPT Γ-point phonons, permittivity and Born charges with their ground state (18 atoms, 48 k-points, further k-points of its own for the field's response): 37 s on 16 vCPUs (AMD EPYC).", "r²SCAN DFPT Γ-point phonons with their ground state (18 atoms, 196 k-points): 2.5 min on 16 vCPUs (Intel Xeon).", "Together these used 49 vCPU-minutes."]}}